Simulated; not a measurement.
{"formula": "Mg4RhIrSn2", "space_group": "P-6m2", "property": "plasma frequency and Fermi velocity", "method": {"name": "r²SCAN", "program": "The DFT code and BoltzTraP2 26.3.1", "known_error": "In our tests on 28 metals, its plasma frequencies missed the measured ones by 13% in the median and were mostly too high, most of all in the magnets Fe and FeSn, at 1.7 and 2.6 times the measured."}, "notes": ["BoltzTraP2 interpolated the bands from 680 irreducible k-points. The sums over the Fermi surface are at 300 K, without spin–orbit coupling. The plasma frequency is Drude's, unscreened. All electrons are taken to have one mean free path λ, which isn't calculated. Correlations that make electrons heavier are left out."], "values": {"plasma_frequency_eV": 4.9, "rms_fermi_velocity_1e5_m_per_s": 6.87, "resistivity_times_mean_free_path_1e-16_ohm_m2": 15.8, "lowest_plasma_frequency_eV": 2.41, "highest_plasma_frequency_eV": 5.75, "resistivity_times_mean_free_path_along_best_axis_1e-16_ohm_m2": 12.2, "resistivity_times_mean_free_path_along_worst_axis_1e-16_ohm_m2": 38.7}, "structure": {"cell": {"a": 4.531, "c": 8.628}, "sites": [["Mg", "2g", 0, 0, 0.327], ["Mg", "2h", "1/3", "2/3", 0.1745], ["Rh", "1a", 0, 0, 0], ["Ir", "1d", "1/3", "2/3", 0.5], ["Sn", "1e", "2/3", "1/3", 0], ["Sn", "1f", "2/3", "1/3", 0.5]], "relaxed_in": "r²SCAN", "starting_structure": "a calculated one from the Open Quantum Materials Database"}, "ground_state": {"method": "r²SCAN", "program": "dft", "energy_above_hull_meV_per_atom": 0, "magnetic_order": "none"}, "notes_on_the_results": {"notes": ["The plasma frequency is 5.75 eV in the ab plane and 2.41 along c, with a root mean square of 4.90. On their own k-mesh, these sums have 0.37 states per eV and atom at the Fermi level.", "The resistivity times λ is 12.2 × 10⁻¹⁶ Ω m² in the ab plane and 38.7 along c, with a harmonic mean of 15.8."]}, "run_times": {"this_property": ["r²SCAN single point with band energies, 2 runs (8 atoms, 405 k-points): 22 s (bands at 56 k-points) and 33 s (bands at 135 k-points) on 4 vCPUs (AMD EPYC).", "r²SCAN single point with band energies, 5 runs (8 atoms, 405 k-points): from 14 s (bands at 320 k-points) to 26 s (bands at 680 k-points) on 16 vCPUs (AMD EPYC), summing to 83 s.", "BoltzTraP2, band interpolation and Boltzmann transport, 4 runs (8 atoms, 6 bands): from 8 s (56 irreducible k-points) to 14 s (680 irreducible k-points) on 4 vCPUs (Intel Xeon), summing to 44 s.", "Together these used 29 vCPU-minutes."]}}